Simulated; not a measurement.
{"formula": "WCoRu2", "space_group": "P4/mmm", "property": "magnetic moments under pressure", "method": {"name": "r²SCAN, from cells of slightly less and more volume with the shape and atoms relaxed, at 0 K", "program": "dft", "known_error": "In our tests of r²SCAN on three strongly magnetic metals, the net moment's fall with pressure was within 12% of the measured one in two of them, but three times too small in YFe₂, and in 29 crystals whose d ln m/d ln V was 1 or more, another meta-GGA found no magnetic order in half, and typically differed by a factor of two in the rest."}, "notes": ["The values leave out spin–orbit coupling.", "The remaining notes are on the crystal's structure and ground state.", "r²SCAN puts the magnetic metals Cr, Fe and Co too low in energy beside many of their compounds, so one that has been made can seem unstable, most of all where that element is among its competing phases.", "r²SCAN can give a metal moments that are too large, or that the real one lacks, and can choose the wrong order."], "caution": "Some of these results are doubtful; see the notes after them.", "structure": {"cell": {"a": 3.78, "c": 3.721}, "sites": [["W", "1a", 0, 0, 0], ["Co", "1c", 0.5, 0.5, 0], ["Ru", "2e", 0, 0.5, 0.5]], "relaxed_in": "r²SCAN", "starting_structure": "a calculated one from the Alexandria database"}, "values": {"log_moment_slope_with_log_volume": 12.5, "hydrostatic_bulk_modulus_GPa": 263}, "ground_state": {"method": "r²SCAN", "program": "dft", "energy_above_hull_meV_per_atom": 86, "magnetic_order": "antiferromagnetic", "kind_of_order_is_decided_in_this_method": false}, "notes_on_the_results": {"notes": ["With 2% less and more volume (steps of 0.02 in ln V), and the shape and atoms relaxed, in the same magnetic order, the pressure changes by +5.51 and −5.02 GPa, which is a bulk modulus of 263 GPa. Each 1% of volume changes a by 0.38% and c by 0.25%.", "The integral of the spin density's size, which is 0.33 μB per atom, changes by −28.61% when squeezed and by +21.52% when stretched, so d ln m/d ln V is 12.53.", "Its elastic constants didn't settle whether the structure is mechanically stable, and these results are for it with its symmetry kept.", "The remaining notes are on the crystal's structure and ground state.", "The magnetic order is undecided, since the lowest states are too close to rank with confidence.", "In its magnetic order, a distortion strains the crystal by up to 0.3%, which is averaged out in the structure that is given."]}, "run_times": {"this_property": ["r²SCAN relaxation in a fixed cell, 10 runs (8 atoms, 800 k-points, spin-polarised, 1 step): 14 to 50 s each on 16 vCPUs, summing to 5.6 min."]}}